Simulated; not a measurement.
{"formula": "MgF2", "space_group": "P4_2/mnm", "property": "elastic stiffness", "method": {"name": "r²SCAN, from the stresses under strains of about 1% with the atoms relaxed, at 0 K", "program": "dft", "known_error": "In our tests of r²SCAN on semiconductors and insulators without moments, the bulk modulus was typically 6% from the measured one (167 crystals), and the shear modulus 4%, mostly too high (57)."}, "notes": ["The constants are the independent ones, in Voigt's notation, with x along a and y in the plane of a and b.", "The first three moduli are a polycrystal's, as Hill's means of Reuss's and Voigt's bounds, and they give the sound speeds and the Debye temperature. The hydrostatic bulk modulus is a single crystal's, in the limit of zero pressure. The minimum conductivity is Cahill's estimate of what vibrations alone would carry in the same solid fully disordered, at high temperature, and isn't the crystal's.", "An elastically stable crystal can still have unstable vibrations.", "The remaining notes are on the crystal's structure and ground state.", "The gap of a halide in r²SCAN is typically 25 to 35% too narrow, by our tests."], "values": {"bulk_modulus_GPa": 105, "shear_modulus_GPa": 55.1, "young_modulus_GPa": 141, "poisson_ratio": 0.28, "elastically_stable": true, "elastic_constants_GPa": {"C11": 144, "C12": 95.6, "C13": 65.3, "C33": 209, "C44": 57.1, "C66": 102}, "density_g_per_cm3": 3.18, "hydrostatic_bulk_modulus_GPa": 105, "bulk_modulus_bounds_GPa": [105, 105], "shear_modulus_bounds_GPa": [49.1, 61.1], "universal_anisotropy_index": 1.2, "bulk_over_shear_modulus": 1.91, "young_moduli_along_x_y_z_GPa": [77.3, 77.3, 173], "linear_compressibilities_along_x_y_z_per_TPa": [3.46, 3.46, 2.63], "longitudinal_sound_speed_km_per_s": 7.49, "transverse_sound_speed_km_per_s": 4.16, "mean_sound_speed_km_per_s": 4.64, "debye_temperature_K": 624, "minimum_lattice_thermal_conductivity_W_per_m_K": 1.8}, "measured": ["The measured bulk modulus is 101.9 GPa, at 298 K, by ultrasonic pulse superposition, on a single crystal (Jones, thesis, 1976).", "The measured isotropic shear modulus is 54.7 GPa, at 298 K, by ultrasonic pulse superposition, on a single crystal (Jones, thesis, 1976).", "The measured hardness is about 4.07 GPa, a Knoop hardness, near room temperature, on a single crystal (quoted by Cho et al., arXiv:2605.29079, 2026).", "The measured Debye temperature is 626 K (quoted by Jones, thesis, 1976).", "The measured elastic constants are C₁₁ = 140.8 GPa, C₁₂ = 90 GPa, C₁₃ = 63.5 GPa, C₃₃ = 205.3 GPa, C₄₄ = 56.7 GPa and C₆₆ = 95.7 GPa, at 298 K, by ultrasonic pulse superposition, on a single crystal (Jones, thesis, 1976).", "Crystals usually soften as they warm, so a modulus that is measured at room temperature tends to lie below the true one at 0 K.", "A hardness depends on the load, and on the sample's defects and grain size.", "Measured: C11 140.2 GPa (sellaite, single crystal).", "Measured: C11 140.8 GPa (single crystal, 300 K).", "Measured: C12 88 GPa (single crystal).", "Measured: C12 87 GPa (tetragonal, single crystal, 298 K).", "Measured: C12 90.03 GPa (single crystal, 300 K).", "Measured: C13 62 GPa (single crystal).", "Measured: C13 61.5 GPa (tetragonal, single crystal, 298 K).", "Measured: C33 199 GPa (tetragonal, single crystal, 298 K).", "Measured: C44 55.2 GPa (single crystal, 298 K, ultrasonic pulse).", "Measured: C44 56.5 GPa (single crystal).", "Measured: C66 95.5 GPa (tetragonal, single crystal, 298 K).", "Measured: C66 97.8 GPa (single crystal, 298 K, ultrasonic pulse).", "Measured: C66 96 GPa (single crystal).", "Measured: Debye temperature 535 K (tetragonal, single crystal).", "Measured: Poisson's ratio 0.269.", "Measured: Poisson's ratio 0.27.", "Measured: Young's modulus 137 GPa.", "Measured: Young's modulus 142 GPa (polycrystal, 293 K, hot pressed).", "Measured: Young's modulus 115 GPa.", "Measured: bulk modulus 101.9 GPa (adiabatic).", "Measured: bulk modulus 100.13 GPa (rutile, single crystal, 293 K, isothermal, Hill average from single-crystal constants, ultrasonic pulse).", "Measured: bulk modulus 101.32 GPa (tetragonal).", "Measured: density 3.1 g/cm³ (sellaite).", "Measured: density 3.2 g/cm³.", "Measured: longitudinal speed of sound 7.41 km/s (rutile, polycrystal, 298 K, ultrasonic pulse).", "Measured: shear modulus 55.06 GPa (rutile, polycrystal, 298 K, ultrasonic pulse).", "Measured: shear modulus 53.9 GPa.", "Measured: transverse speed of sound 4.14 km/s (rutile, polycrystal).", "Measured: transverse speed of sound 4.164 km/s (rutile, polycrystal, 298 K, ultrasonic pulse)."], "structure": {"cell": {"a": 4.622, "c": 3.046}, "sites": [["Mg", "2a", 0, 0, 0], ["F", "4f", 0.303, 0.303, 0]], "relaxed_in": "r²SCAN", "starting_structure": "a calculated one from the Materials Project"}, "ground_state": {"method": "r²SCAN", "program": "dft", "energy_above_hull_meV_per_atom": 0, "magnetic_order": "none"}, "notes_on_the_results": {"notes": ["The remaining notes are on the crystal's structure and ground state.", "The crystal's relaxation began in space group Pnnm with 6 atoms in the primitive cell, and ended within 0.03 Å of the higher symmetry of space group P4_2/mnm."]}, "run_times": {"this_property": ["r²SCAN relaxation in a fixed cell for the elastic constants, 4 runs (6 atoms, 300 k-points, 3 steps): 7 to 9 s each on 4 vCPUs (AMD EPYC), summing to 32 s."]}}